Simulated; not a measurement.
{"step": "AlHF2* → AlHF* + F*", "face": "Al₃Ti(110)", "about": "Part of a network of reactions for the thermal atomic layer deposition of Al3Ti on itself. The slab was cut from the crystal at rev-vdW-DF2's lattice (a = 3.833, c = 8.610 Å), and is 8.1 Å thick, with its lowest 57% of atoms held and Al outermost. In rev-vdW-DF2 it had the lowest surface energy of 23 endings of 9 low-index faces that aren't polar, each in its smallest cell, at chemical potentials midway between those of the film's equilibria with its two neighbouring solids. In rev-vdW-DF2's tests of this slab with Cl, CO and an adatom, a finer k-mesh than the energies' moved an energy of adsorption by up to 0.03 eV (1.9%), a wider cell (where the site was the same) by 0.007 eV (0.5%), and more held layers by 0.07 eV (4.5%), where the percentages are of those energies' mean size.", "method": "Plane-wave PAW DFT in our DFT code. rev-vdW-DF2 made the structures and vibrations, from starts that learned potentials proposed, and r²SCAN+rVV10, optB88-vdW and RPBE are single points on those structures. optB88-vdW is close kin to rev-vdW-DF2, so their agreement shows little, and RPBE has no dispersion, so it binds large fragments too weakly. A star marks what is adsorbed. Each fragment is alone in its cell on a clean face, where a film that grows is crowded and rough. Energies are electronic, with no zero-point energy unless they say so. The slab is Al66Ti18, with its lowest 48 atoms held, in a cell of 1.40 nm² by 25 Å, with a dipole correction. Its k-mesh is 2×2 shifted for structures and 3×3 shifted for energies, which are extrapolated from a Gaussian smearing of 0.2 eV. Each energy had a search for lower electronic states. rev-vdW-DF2's also tested for a magnet, and the other methods have spin only where it found one. Wavenumbers are with the slab held still, so by the reduced mass the stretch of a bond to one of its atoms is too low, by up to about half where that atom is much the lighter. Reactants and products are each at their lowest found, and apart, from runs that aren't among those timed here. Free molecules and solids were relaxed in rev-vdW-DF2 too, in cells and meshes of their own, and each method has one cutoff for them and the slab. Atoms count as bonded within 1.22 times the sum of their covalent radii plus 0.1 Å, and hollows of different stacking aren't told apart.", "search": "The learned potential PET-MAD began 18 scans and 40 guesses with the bonds half made, and refined the lowest, which it also tried at 24 other places. Another learned potential climbed from 32 copies of the lowest tops. DFT tried 3 of the lowest paths, and a lower one may exist. Moves between sites and conformers are taken to be faster than the step. One calculator jumped between all these structures, which is the likely cause of any warning on its trajectory's energy.", "known_errors": ["Against 15 barriers of small molecules on Ru, Rh, Ir and NiAl, derived from measurements (three are those of functionals that match molecular beams, one of them RPBE), the mean absolute error was 0.41 eV (46% of the mean size) in rev-vdW-DF2, 0.50 (55%) in r²SCAN+rVV10, 0.35 (39%) in optB88-vdW and 0.16 (18%) in RPBE. On average rev-vdW-DF2 put the 7 from the gas 0.56 eV (77%) too low, the 5 splittings on the surface 0.29 eV (31%) too low and the 3 recombinations 0.28 eV (22%) too high. In rev-vdW-DF2, 29 differences between them of over 0.2 eV (0.87 on average) were 58% off, and 86% had the right sign. So rev-vdW-DF2 missed our pass mark (0.2 eV and 25%, with differences under 50% off and 85% right in sign). RPBE met it. Trends between faces are barely tested. No measured case had a halogen, a precursor or a large ligand, or was on Mo or a silicide.", "In all 26 whole reactions that were checked against tabulated enthalpies (of metal halides, carbonyls and RuO₄), all four methods put the way from the gaseous precursor to the film too far uphill, by a mean 1.6 to 1.9 eV a molecule (47% to 57% of the mean size). Their spread doesn't show this error, and how it's shared among the steps is unknown.", "A random 162 steps were searched again on PET-MAD alone, about three times as hard and from another seed. In rev-vdW-DF2 its top was over 0.1 eV lower (about 14% of a typical barrier) in 24, and that much higher in 11. Only 10 of the lower ones were converged saddles that lead to the products, and those were at most 0.5 eV lower.", "As a test of the program alone, VASP made r²SCAN+rVV10 single points on the same structures for 1099 steps of smaller fragments without spin. Its barriers differed from our DFT code's by a mean 0.004 eV (0.6% of their mean size), and by at most 0.03."], "outcome": "The top is a saddle that was converged on DFT's forces, with a negative curvature along its mode. DFT relaxations from its two sides gave the structures before and after it. Those could stop at 0.05 eV/Å, so either may be a shelf and no true minimum.", "top_above_the_reactants_eV": {"rev-vdW-DF2": 0.62, "r²SCAN+rVV10": 0.71, "optB88-vdW": 0.63, "RPBE": 0.58, "range": "0.13 eV, 20% of their mean size (0.09 eV without RPBE)"}, "top_above_the_free_molecule_eV": {"rev-vdW-DF2": -1.24, "r²SCAN+rVV10": -1.43, "optB88-vdW": -1.23, "RPBE": -0.75, "range": "0.68 eV, 58% of their mean size (0.20 eV without RPBE)", "signs": "agree"}, "reaction_energy_eV": {"rev-vdW-DF2": 0.47, "r²SCAN+rVV10": 0.52, "optB88-vdW": 0.49, "RPBE": 0.46, "range": "0.06 eV, 12% of their mean size (0.05 eV without RPBE)", "signs": "agree"}, "rates": {"about": "By transition-state theory, at kT/h over the highest in free energy of the top and the two sides, with no tunnelling, diffusion or count of equivalent paths. Where two fragments meet, a constant is per site, and is to be multiplied by both coverages. The adsorbate's atoms vibrate harmonically on a rigid slab, with imaginary modes and those under 50 cm⁻¹ raised to that, which understates the entropy of what is loosely bound.", "°C": [200, 300, 400], "forward": {"rev-vdW-DF2_zero_point_change_to_the_top_eV": -0.03, "rev-vdW-DF2_prefactor_over_the_top_at_300_°C_per_s": "9.9e+12", "log10_rate_constant_per_s": {"rev-vdW-DF2": [6.7, 7.8, 8.6], "r²SCAN+rVV10": [5.7, 7.0, 8.0], "optB88-vdW": [6.6, 7.7, 8.5], "RPBE": [7.1, 8.2, 8.9], "range": [1.4, 1.2, 0.9], "range_without_RPBE": [1.0, 0.8, 0.6]}}, "backward": {"rev-vdW-DF2_zero_point_change_to_the_top_eV": -0.01, "rev-vdW-DF2_prefactor_over_the_top_at_300_°C_per_s": "4.6e+12", "log10_rate_constant_per_s": {"rev-vdW-DF2": [11.2, 11.5, 11.7], "r²SCAN+rVV10": [10.7, 11.1, 11.3], "optB88-vdW": [11.3, 11.5, 11.7], "RPBE": [11.4, 11.7, 11.8], "range": [0.7, 0.6, 0.5], "range_without_RPBE": [0.6, 0.4, 0.4]}}, "from_the_gas": {"about": "Of an ideal gas that is trapped at every collision, and then either leaves or takes this step, on 15 sites a nm².", "collisions_per_site_and_s_at_10_Pa": [9900.0, 9000.0, 8300.0], "log10_chance_per_collision": {"rev-vdW-DF2": [0.0, 0.0, 0.0], "r²SCAN+rVV10": [0.0, 0.0, 0.0], "optB88-vdW": [0.0, 0.0, 0.0], "RPBE": [0.0, 0.0, 0.0], "range": [0.0, 0.0, 0.0], "range_without_RPBE": [0.0, 0.0, 0.0]}}}, "in_rev-vdW-DF2": {"apart": {"AlHF2*": "Al to 4 Al and 1 Ti; F to 1 Al (×2)", "AlHF*": "Al to 4 Al and 1 Ti; F to 1 Al", "F*": "F to 2 Al"}, "along_the_path": {"before": {"eV_against_the_top_on_the_structures_mesh": -0.61, "parting_Al1–F3_Å": 1.87, "bonded": "Al to 4 Al and 1 Ti; F to 1 Al (×2)"}, "top": {"eV_against_the_top_on_the_structures_mesh": 0.0, "parting_Al1–F3_Å": 3.08, "bonded": "Al to 4 Al and 1 Ti; F to 1 Al (×2)"}, "after": {"eV_against_the_top_on_the_structures_mesh": -0.14, "parting_Al1–F3_Å": 3.57, "bonded": "Al to 4 Al and 1 Ti; F to 1 Al; F to 2 Al"}}, "at_the_top": {"bonds_to_the_slab_Å": {"Al1–Ti(s)": [2.68], "Al1–Al(s)": [2.79, 2.83, 2.98, 3.06], "F2–Al(s)": [1.88], "F3–Al(s)": [1.76]}, "own_bonds_Å": {"Al1–F2": 1.87, "Al1–H4": 1.59}, "bader_charge_e": -1.48, "bader_charges_e": {"Al1": 1.12, "F2": -0.97, "F3": -0.94, "H4": -0.7}, "work_function_eV": {"clean": 4.3, "with_it": 4.67}, "d_band_centre_of_the_bonded_atoms_when_clean_eV": 1.23, "largest_move_of_a_slab_atom_Å": 0.13, "wavenumbers_cm-1": "124i 97 110 129 169 235 295 391 439 470 586 1851", "structure_Å": "Al1 0.00 0.00 1.39; F2 -1.25 1.32 1.85; F3 -2.25 -2.10 1.60; H4 0.63 -0.43 2.78; Ti(s) 0.00 -0.17 -1.28; Al(s) -1.37 -2.31 0.09; Al(s) 1.38 2.00 -0.07; Al(s) 1.37 -2.34 -0.03; Al(s) -1.46 2.01 0.11"}}, "notes": ["No barrier was sought between the gas and its adsorbed state."], "run_times": ["a search for a fragment's poses with the learned potential PET-MAD (88 atoms): 351 s on 16 vCPUs (AMD EPYC).", "a search for a step's saddles with the learned potential PET-MAD (88 atoms): 602 s on 16 vCPUs (Intel Xeon).", "rev-vdW-DF2 search for a saddle and its ends in our DFT code, with the learned potential PET-MAD choosing the steps (88 atoms): 1,779 s on 16 vCPUs (Intel Xeon).", "rev-vdW-DF2 relaxation of a slab in our DFT code (84 atoms): 22 s on 16 vCPUs (AMD EPYC).", "rev-vdW-DF2 single point on a slab in our DFT code, with a search for lower electronic states, 3 runs (84 to 88 atoms): 16 to 316 s each on 16 vCPUs (AMD EPYC).", "r²SCAN+rVV10 single point on a slab in our DFT code, with a search for lower electronic states, 2 runs (84 to 88 atoms): 87 s each on 16 vCPUs (AMD EPYC).", "optB88-vdW single point on a slab in our DFT code, with a search for lower electronic states, 2 runs (84 to 88 atoms): 23 to 41 s each on 16 vCPUs (AMD EPYC).", "RPBE single point on a slab in our DFT code, with a search for lower electronic states, 2 runs (84 to 88 atoms): 21 to 44 s each on 16 vCPUs (AMD EPYC, Intel Xeon).", "searches for saddles and their ends with a learned potential, and not DFT (88 atoms): 24 s on one shared H100.", "rev-vdW-DF2 force constants of an adsorbate by finite differences in our DFT code (88 atoms): 216 s on 16 vCPUs (AMD EPYC)."]}